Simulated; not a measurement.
{"material": "ZrO2 with Sn on 6.25% of the cation sites and uncompensated vacancies on 1.56% of the O sites, stress-free", "wanted": "its permittivity, stiffness and piezoelectric constants", "series": ["ZrO2 with 2 Sn on cation sites and n uncompensated anion vacancies, in a cell of 32 formula units, stress-free: the number n changes", "Fluorite oxides with 2 Sn on cation sites and 1 uncompensated anion vacancy, in a cell of 32 formula units, stress-free: the host changes", "ZrO2 with 2 X on cation sites and 1 uncompensated anion vacancy, in a cell of 32 formula units, stress-free: the element X changes", "ZrO2 with n Sn on cation sites and 1 uncompensated anion vacancy, in a cell of 32 formula units, stress-free: the number n changes"], "method": "Plane-wave PAW DFT in our DFT code, at 0 K, in a neutral periodic cell of 32 formula units, Zr30Sn2O63, with a smooth cutoff centred at 570 eV (510 in HSE06). Structures were searched with the learned potential PET-MAD, and relaxed on the forces of r²SCAN+rVV10. The cations are in one fixed quasi-random arrangement. Vacancies and guest anions are on the lowest sites that a search of each stress-free phase found. The search for the tetragonal phase leans against forms in which Hf and Zr lose their eighth bond, so such a form can lie lower. The cell's edges are relaxed and its angles held, but for the monoclinic one. Values in r²SCAN, PBEsol, LDA and HSE06 are each relaxed again in that functional, on its own lattice. Gaps are between the last filled and the first empty level on four k-points that include Γ, after a search for lower electronic states. Optical permittivities and Born charges are by perturbation theory, on k-points that our DFT code refines. The ions' harmonic response, the stiffness and the Berry phases are by finite differences on the k-point (¼, ¼, ¼), and in HSE06 on those four points.", "definitions": "Permittivities are relative and at fixed strain, stiffnesses are at fixed field, and piezoelectric constants are the proper ones. All are those of one domain, with no part from moving walls, hopping defects or a change of phase. Axes 1, 2 and 3 are x, y and z, which lie along or near each cell's a, b and c. In the polar phase a is the long axis, and c points along the polarisation as counted from the fluorite structure. The tetragonal phase has a cell like the fluorite's, and its fourfold axis is that of its largest shift, which is usually a. d33f is along c, with the plane across it clamped. A mean is a third of the trace. The effective polar frequency is that at which one vibration with all the Born charges' strength would give the ions' part of the permittivity. The shifts are means along axis 3, for a field or a strain along it, and linearity is tested only there. Coordinations are Hoppe's effective ones.", "known_errors": ["Mean errors of r²SCAN+rVV10 against measurements at room temperature, with marks that were set beforehand: monoclinic and polar fluorites' static permittivity, 17% on 4 values (mark 25%); bulk yttria-stabilised zirconia's static permittivity, 21% on 4 values (mark 20%) and 44% on 1 change with doping, which misses; doped tetragonal and cubic films' static permittivity, 41% on 6 values (mark 25%), which misses; yttria-stabilised zirconia's optical permittivity, 9% on 1 value (mark 10%).", "For HfO2 and its alloys alone, the sizes were off by these amounts: static permittivity −31 to +145% (8 values).", "For ZrO2 and its alloys alone, the sizes were off by these amounts: static permittivity −11 to +27% (6 values); optical permittivity +9% (1 value).", "Laboratories differ by up to about half on these permittivities. Stiffnesses, piezoelectric constants, strained films and uncompensated vacancies weren't checked against measurements.", "Against denser k-meshes, in one or two doped cells, the semilocal permittivities, stiffnesses and e33 moved by 0.2% at most, and the shears' e by under 2%, but the one k-point splits tetragonal HfO2's two equal principal values by up to 6%.", "In 16 polar cells VASP, along our DFT code's patterns of shifts, differed on average by 2.9% in the ions' part of ε33, 3.7% in e33 and 0.6% in C33.", "In 3 doped hafnias, the standard deviation between two or three quasi-random arrangements was 0 to 2% in the monoclinic phase's mean static permittivity, 1 to 5% in the polar one's, 18 to 39% in the tetragonal one's and 7 to 43% in e33.", "In 5 doped zirconias, the standard deviation between two or three quasi-random arrangements was 0 to 1% in the monoclinic phase's mean static permittivity, 1 to 10% in the polar one's, 2 to 7% in the tetragonal one's and 3 to 32% in e33."], "doubts": ["Some of these results are doubtful; see the notes after them."], "phases": {"polar orthorhombic (Pca2₁)": {"mean_static_permittivity": {"r²SCAN+rVV10": 25.6, "r²SCAN": 26.5, "PBEsol": 27.0, "LDA": 25.2, "HSE06": 25.5}, "static_permittivity_11_22_33": {"r²SCAN+rVV10": [21.6, 26.8, 28.5], "r²SCAN": [22.0, 27.9, 29.5], "PBEsol": [23.0, 28.8, 29.2], "LDA": [21.7, 26.7, 27.2], "HSE06": [21.2, 26.9, 28.3]}, "mean_optical_permittivity": {"r²SCAN+rVV10": 5.14, "r²SCAN": 5.11, "PBEsol": 5.62, "LDA": 5.6, "HSE06": 4.75}, "e33_C_per_m2": {"r²SCAN+rVV10": -1.67, "r²SCAN": -1.49, "PBEsol": -1.54, "LDA": -1.75, "HSE06": -1.37}, "e31_C_per_m2": {"r²SCAN+rVV10": -2.07, "r²SCAN": -2.37, "PBEsol": -1.86, "LDA": -1.43, "HSE06": -2.37}, "e32_C_per_m2": {"r²SCAN+rVV10": -2.14, "r²SCAN": -2.12, "PBEsol": -1.97, "LDA": -1.9, "HSE06": -1.97}, "e15_C_per_m2": {"r²SCAN+rVV10": -0.34, "r²SCAN": -0.39, "PBEsol": -0.32, "LDA": -0.23, "HSE06": -0.41}, "e24_C_per_m2": {"r²SCAN+rVV10": 0.67, "r²SCAN": 0.67, "PBEsol": 0.72, "LDA": 0.73, "HSE06": 0.6}, "d33_pm_per_V": {"r²SCAN+rVV10": -2.4, "r²SCAN": -1.7, "PBEsol": -2.3, "LDA": -3.2, "HSE06": -1.4}, "d31_pm_per_V": {"r²SCAN+rVV10": -4.2, "r²SCAN": -6.0, "PBEsol": -3.7, "LDA": -1.5, "HSE06": -6.4}, "d32_pm_per_V": {"r²SCAN+rVV10": -3.7, "r²SCAN": -3.5, "PBEsol": -3.6, "LDA": -3.5, "HSE06": -2.9}, "d15_pm_per_V": {"r²SCAN+rVV10": -4.4, "r²SCAN": -5.7, "PBEsol": -4.4, "LDA": -2.8, "HSE06": -6.1}, "d24_pm_per_V": {"r²SCAN+rVV10": 8.0, "r²SCAN": 8.3, "PBEsol": 9.3, "LDA": 8.9, "HSE06": 7.1}, "d33f_pm_per_V": {"r²SCAN+rVV10": -4.7, "r²SCAN": -4.19, "PBEsol": -4.5, "LDA": -4.92, "HSE06": -3.7}, "C11_C22_C33_GPa": {"r²SCAN+rVV10": [336, 359, 356], "r²SCAN": [309, 358, 357], "PBEsol": [330, 347, 343], "LDA": [370, 364, 355], "HSE06": [306, 373, 369]}, "C23_C13_C12_GPa": {"r²SCAN+rVV10": [116, 91, 125], "r²SCAN": [116, 82, 113], "PBEsol": [115, 95, 126], "LDA": [122, 112, 147], "HSE06": [119, 79, 111]}, "C44_C55_C66_GPa": {"r²SCAN+rVV10": [82, 79, 113], "r²SCAN": [80, 71, 107], "PBEsol": [77, 75, 108], "LDA": [82, 84, 118], "HSE06": [83, 69, 107]}, "Hill_bulk_and_shear_moduli_GPa": {"r²SCAN+rVV10": [190, 101], "r²SCAN": [182, 97], "PBEsol": [187, 95], "LDA": [205, 102], "HSE06": [184, 98]}, "gap_eV": {"r²SCAN+rVV10": 2.77, "r²SCAN": 2.76, "PBEsol": 2.32, "LDA": 2.32, "HSE06": 3.47}, "lattice_constants_A": {"r²SCAN+rVV10": [5.284, 5.051, 5.093], "r²SCAN": [5.302, 5.063, 5.108], "PBEsol": [5.27, 5.043, 5.083], "LDA": [5.224, 5.008, 5.042], "HSE06": [5.287, 5.049, 5.094]}, "what_explains_them_in_r²SCAN+rVV10": {"volume_per_cation_site_A3": 33.98, "density_g_per_cm3": 6.082, "by_element": {"Sn": {"coordination": 5.8, "bond_A": 2.198, "bader_charge_e": 2.03, "mean_born_charge_e": 4.05, "shift_against_O_pm_per_MV_per_cm": 0.85, "shift_against_O_pm_per_percent_of_strain": -2.29}, "Zr": {"coordination": 6.6, "bond_A": 2.143, "bader_charge_e": 2.69, "mean_born_charge_e": 5.38, "shift_against_O_pm_per_MV_per_cm": 0.97, "shift_against_O_pm_per_percent_of_strain": -1.17}, "O": {"coordination": 3.4, "bond_A": 2.143, "bader_charge_e": -1.34, "mean_born_charge_e": -2.69}}, "largest_shear_stress_that_the_held_shape_leaves_GPa": 0.7, "anions'_mean_polar_shift_A": 0.276, "vacancies'_and_guest_anions'_sites": [{"what": "anion vacancy", "bonded_sites": ["Sn", "Zr", "Zr"], "nearest_dopant_A": 2.0}], "effective_polar_frequency_per_cm": 299, "ions'_part_of_the_permittivity_33": {"linear": 23.4, "between fields of ±1 MV/cm": 23.4}, "with_the_ions_clamped": {"e33_C_per_m2": 0.66, "C33_GPa": 412}, "ions'_part_of_e33_C_per_m2": {"linear": -2.33, "between strains of ±0.5%": -2.33}}}, "tetragonal (P4₂/nmc)": {"mean_static_permittivity": {"r²SCAN+rVV10": 48.0, "r²SCAN": 53.9, "PBEsol": 51.8, "LDA": 40.9, "HSE06": 38.0}, "static_permittivity's_principal_values": {"r²SCAN+rVV10": [19.0, 60.5, 64.5], "r²SCAN": [18.8, 66.5, 76.4], "PBEsol": [20.4, 64.2, 70.6], "LDA": [21.2, 50.0, 51.6], "HSE06": [19.3, 43.5, 51.2]}, "mean_optical_permittivity": {"r²SCAN+rVV10": 5.15, "r²SCAN": 5.12, "PBEsol": 5.65, "LDA": 5.66, "HSE06": 4.76}, "Hill_bulk_and_shear_moduli_GPa": {"r²SCAN+rVV10": [183, 65]}, "gap_eV": {"r²SCAN+rVV10": 3.12, "r²SCAN": 3.15, "PBEsol": 2.65, "LDA": 2.58, "HSE06": 3.82}, "lattice_constants_A": {"r²SCAN+rVV10": [5.219, 5.084, 5.085], "r²SCAN": [5.246, 5.096, 5.096], "PBEsol": [5.196, 5.074, 5.075], "LDA": [5.125, 5.035, 5.038], "HSE06": [5.229, 5.084, 5.089]}, "share_of_Hf_and_Zr_with_eight_bonds_of_those_that_vacancies_allow": {"r²SCAN+rVV10": 0.99, "r²SCAN": 0.99, "PBEsol": 0.99, "LDA": 1.0, "HSE06": 0.69}, "what_explains_them_in_r²SCAN+rVV10": {"volume_per_cation_site_A3": 33.73, "density_g_per_cm3": 6.126, "by_element": {"Sn": {"coordination": 4.9, "bond_A": 2.118, "bader_charge_e": 2.02, "mean_born_charge_e": 3.83, "shift_against_O_pm_per_MV_per_cm": 1.63}, "Zr": {"coordination": 6.5, "bond_A": 2.146, "bader_charge_e": 2.69, "mean_born_charge_e": 5.44, "shift_against_O_pm_per_MV_per_cm": 2.44}, "O": {"coordination": 3.2, "bond_A": 2.145, "bader_charge_e": -1.35, "mean_born_charge_e": -2.71}}, "anions'_mean_tetragonal_shift_along_a_b_c_A": [0.28, 0.01, 0.04], "vacancies'_and_guest_anions'_sites": [{"what": "anion vacancy", "bonded_sites": ["Sn", "Zr", "Zr", "Zr"], "nearest_dopant_A": 2.1}], "effective_polar_frequency_per_cm": 209, "ions'_part_of_the_permittivity_33": {"linear": 58.2, "between fields of ±1 MV/cm": 58.1}}}, "monoclinic (P2₁/c)": {"mean_static_permittivity": {"r²SCAN+rVV10": 20.4, "r²SCAN": 20.7, "PBEsol": 21.4, "LDA": 20.3, "HSE06": 19.9}, "static_permittivity's_principal_values": {"r²SCAN+rVV10": [16.7, 21.3, 23.2], "r²SCAN": [17.0, 21.6, 23.5], "PBEsol": [17.5, 22.2, 24.4], "LDA": [16.6, 21.0, 23.2], "HSE06": [16.7, 20.6, 22.5]}, "mean_optical_permittivity": {"r²SCAN+rVV10": 5.0, "r²SCAN": 4.95, "PBEsol": 5.43, "LDA": 5.43, "HSE06": 4.6}, "Hill_bulk_and_shear_moduli_GPa": {"r²SCAN+rVV10": [154, 87]}, "gap_eV": {"r²SCAN+rVV10": 2.71, "r²SCAN": 2.67, "PBEsol": 2.28, "LDA": 2.27, "HSE06": 3.4}, "lattice_constants_A": {"r²SCAN+rVV10": [5.293, 5.113, 5.232], "r²SCAN": [5.336, 5.141, 5.226], "PBEsol": [5.299, 5.116, 5.216], "LDA": [5.24, 5.071, 5.186], "HSE06": [5.333, 5.14, 5.197]}, "what_explains_them_in_r²SCAN+rVV10": {"angles_deg": [90.0, 90.0, 98.6], "volume_per_cation_site_A3": 35.0, "density_g_per_cm3": 5.905, "by_element": {"Sn": {"coordination": 5.5, "bond_A": 2.175, "bader_charge_e": 2.04, "mean_born_charge_e": 4.0, "shift_against_O_pm_per_MV_per_cm": 0.88}, "Zr": {"coordination": 6.6, "bond_A": 2.139, "bader_charge_e": 2.68, "mean_born_charge_e": 5.31, "shift_against_O_pm_per_MV_per_cm": 0.58}, "O": {"coordination": 3.4, "bond_A": 2.14, "bader_charge_e": -1.34, "mean_born_charge_e": -2.66}}, "largest_shear_stress_that_the_held_shape_leaves_GPa": 0.4, "vacancies'_and_guest_anions'_sites": [{"what": "anion vacancy", "bonded_sites": ["Sn", "Zr", "Zr"], "nearest_dopant_A": 2.1}], "effective_polar_frequency_per_cm": 341, "ions'_part_of_the_permittivity_33": {"linear": 16.2, "between fields of ±1 MV/cm": 16.2}}}}, "changes": {"from": "ZrO2 with Sn on 6.25% of the cation sites, stress-free", "the polar phase's mean static permittivity": {"r²SCAN+rVV10": 0.6, "r²SCAN": 0.5, "PBEsol": 0.8, "LDA": 0.9, "HSE06": 0.7, "methods_agree_on_the_sign": "yes"}, "the polar phase's e33, in C/m²": {"r²SCAN+rVV10": 0.37, "r²SCAN": 0.53, "PBEsol": 0.33, "LDA": 0.22, "HSE06": 0.52, "methods_agree_on_the_sign": "yes"}, "the polar phase's d33 with its plane clamped, in pm/V": {"r²SCAN+rVV10": 0.92, "r²SCAN": 1.39, "PBEsol": 0.8, "LDA": 0.43, "HSE06": 1.3, "methods_agree_on_the_sign": "yes"}, "the tetragonal phase's mean static permittivity": {"r²SCAN+rVV10": -4.2, "r²SCAN": -7.3, "PBEsol": -7.5, "LDA": -6.5, "HSE06": -21.0, "methods_agree_on_the_sign": "yes"}, "the monoclinic phase's mean static permittivity": {"r²SCAN+rVV10": 0.9, "r²SCAN": 0.7, "PBEsol": 1.0, "LDA": 1.1, "HSE06": 0.6, "methods_agree_on_the_sign": "yes"}}, "r²SCAN+rVV10_structure_of_the_polar_phase": {"cell_A": [[10.568, 0.0, 0.0], [0.0, 10.102, 0.0], [0.0, 0.0, 10.185]], "fractional_positions": {"Sn": "0.9810 0.9940 0.9939; 0.7575 0.5167 0.7489", "Zr": "0.9852 0.9912 0.5009; 0.0180 0.7581 0.7503; 0.0192 0.7570 0.2494; 0.9843 0.4890 0.9998; 0.9854 0.4911 0.5000; 0.0108 0.2622 0.7507; 0.0164 0.2568 0.2508; 0.7641 0.9870 0.7476; 0.7674 0.9952 0.2505; 0.7399 0.7598 0.0108; 0.7349 0.7603 0.4944; 0.7686 0.4891 0.2524; 0.7346 0.2587 0.9983; 0.7363 0.2616 0.5058; 0.4882 0.9886 0.9972; 0.4851 0.9936 0.4976; 0.5037 0.7572 0.7401; 0.5158 0.7553 0.2487; 0.4856 0.4867 0.0030; 0.4856 0.4879 0.5027; 0.5132 0.2562 0.7509; 0.5187 0.2572 0.2522; 0.2628 0.9936 0.7515; 0.2667 0.9907 0.2485; 0.2365 0.7566 0.0019; 0.2342 0.7579 0.4993; 0.2647 0.4903 0.7510; 0.2668 0.4882 0.2504; 0.2346 0.2546 0.9999; 0.2339 0.2577 0.5013", "O": "0.8630 0.8518 0.8737; 0.8843 0.8525 0.6233; 0.8664 0.8564 0.3720; 0.8900 0.8573 0.1227; 0.9436 0.5914 0.8197; 0.8180 0.5915 0.5543; 0.9375 0.5874 0.3157; 0.8184 0.5891 0.0699; 0.8633 0.3551 0.8754; 0.8825 0.3607 0.6262; 0.8684 0.3532 0.3761; 0.8852 0.3544 0.1262; 0.9331 0.0886 0.8176; 0.8169 0.0895 0.5722; 0.9351 0.0894 0.3214; 0.8192 0.0885 0.0695; 0.6163 0.8645 0.8717; 0.6321 0.8927 0.6232; 0.6150 0.8936 0.3723; 0.6387 0.8924 0.1242; 0.5683 0.6590 0.5681; 0.6861 0.6614 0.3131; 0.5714 0.6564 0.0656; 0.6032 0.3737 0.8855; 0.6314 0.3921 0.6296; 0.6191 0.3943 0.3781; 0.6363 0.3921 0.1283; 0.6788 0.1455 0.8258; 0.5679 0.1590 0.5701; 0.6858 0.1596 0.3241; 0.5697 0.1520 0.0775; 0.3628 0.8551 0.8720; 0.3822 0.8577 0.6218; 0.3660 0.8546 0.3725; 0.3901 0.8545 0.1217; 0.4432 0.5868 0.8196; 0.3210 0.5929 0.5740; 0.4359 0.5876 0.3199; 0.3188 0.5881 0.0715; 0.3607 0.3563 0.8752; 0.3820 0.3548 0.6262; 0.3675 0.3551 0.3768; 0.3856 0.3515 0.1263; 0.4340 0.0857 0.8203; 0.3171 0.0907 0.5712; 0.4343 0.0903 0.3209; 0.3202 0.0864 0.0670; 0.1126 0.8952 0.8803; 0.1349 0.8946 0.6261; 0.1162 0.8926 0.3763; 0.1407 0.8878 0.1281; 0.1896 0.6627 0.8187; 0.0691 0.6594 0.5697; 0.1860 0.6572 0.3211; 0.0695 0.6560 0.0701; 0.1146 0.3930 0.8751; 0.1341 0.3946 0.6256; 0.1175 0.3925 0.3747; 0.1356 0.3888 0.1247; 0.1823 0.1604 0.8190; 0.0651 0.1608 0.5692; 0.1851 0.1580 0.3203; 0.0689 0.1532 0.0703"}}, "notes_on_the_results": {"doubts": ["In HSE06 the tetragonal cell has distorted with the cell's own period, and only 69% of the Hf and Zr that could have eight bonds keep them. That can halve its permittivity. The other methods are in a less distorted form."]}, "run_times": ["one phase's search with PET-MAD, and its r²SCAN+rVV10 relaxations in our DFT code, 6 runs (96 atoms): 146 to 471 s each on 8 vCPUs (AMD EPYC).", "r²SCAN+rVV10 single points in our DFT code with a vacancy on each distinct site, and relaxations with steps from PET-MAD, 3 runs (95 atoms): 1,970 to 2,434 s each on 8 vCPUs (AMD EPYC, Intel Xeon).", "r²SCAN+rVV10 relaxations and responses to fields and strains, for 3 phases, in our DFT code (95 atoms): 3,707 s on 16 vCPUs (AMD EPYC).", "the phases relaxed again in r²SCAN, in our DFT code, with steps from PET-MAD (95 atoms): 337 s on 8 vCPUs (AMD EPYC).", "r²SCAN relaxations and responses to fields and strains, for 3 phases, in our DFT code (95 atoms): 2,127 s on 16 vCPUs (AMD EPYC).", "the phases relaxed again in PBEsol, in our DFT code, with steps from PET-MAD (95 atoms): 188 s on 8 vCPUs (AMD EPYC).", "PBEsol relaxations and responses to fields and strains, for 3 phases, in our DFT code (95 atoms): 1,295 s on 16 vCPUs (AMD EPYC).", "the phases relaxed again in LDA, in our DFT code, with steps from PET-MAD (95 atoms): 206 s on 8 vCPUs (AMD EPYC).", "LDA relaxations and responses to fields and strains, for 3 phases, in our DFT code (95 atoms): 1,305 s on 16 vCPUs (AMD EPYC).", "HSE06 relaxations and responses to fields and strains, for 3 phases, in our DFT code (95 atoms): 405 s on one H200."]}